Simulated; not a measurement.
{"formula": "SrAl2Sb2O7", "space_group": "R32", "property": "point defect", "of": {"defect": "Li on Sr's site"}, "method": {"name": "DD-RSH-CAM supercell at one k-point, with the atoms held where r²SCAN left them after a search in PBEsol, and corrected for its size", "program": "VASP 6.6.1, with our DFT code for the band gap and the permittivities, and pydefect 0.10.1 for the correction", "known_error": "Four deep acceptors' levels were 0.4 to 1.2 eV deeper than measured."}, "notes": ["Charges from +1 to −1 were calculated, in a supercell of 48 atoms whose images lie 9.9 Å apart. There, at one mean-value k-point, away from Γ, VASP relaxed twelve defect structures with PBEsol, and then, with r²SCAN, the best at each charge that the defect held. A relaxation stops, often at its first step in the second functional, once it is predicted to gain under 4 meV more in the first or 8 meV in the second, and that gain is counted. One that runs out of steps may have up to 50 meV left. The size correction (after Kumagai and Oba) uses a static permittivity of 6.0 to 8.8 by axis.", "VASP then ran DD-RSH-CAM on three of the defect's structures and on the perfect cell, with the atoms held. Those are the states that were stable in r²SCAN or might become so, and the hybrid hasn't tested any other charge. The valence-band top is the perfect cell's highest level, moved by r²SCAN's step from its k-point to the true top, and the gap of 5.7 eV is DD-RSH-CAM's by our DFT code. These values leave out spin–orbit coupling, which hardly changes the ground state's gap. DD-RSH-CAM's share of exact exchange falls from 100% at short range to 30% at long range, which is the inverse of the crystal's electronic permittivity, and is half way between at 0.4 Å.", "Only the nearest neighbours are listed, so longer bonds may be left out.", "In our tests on nine oxides of Zn, Cd or main-group metals, DD-RSH-CAM's gap was always wider than the measured one, by 0.7 eV on average. So this gap may be too wide, and levels may lie nearer one edge or both than is given.", "The remaining notes are on the crystal's structure and ground state.", "The gap in r²SCAN is typically 20 to 30% too narrow, by our tests."], "values": {"host_band_gap_eV": 5.68, "stable_charges": [0, -1], "further_charges_may_be_stable": true, "transition_levels": [{"charges": "0/-1", "above_valence_band_eV": 1.57, "below_conduction_band_eV": 4.11}]}, "structure": {"cell": {"a": 5.36, "c": 23.355}, "sites": [["Sr", "3a", 0, 0, 0], ["Al", "6c", 0, 0, 0.4263], ["Sb", "6c", 0, 0, 0.2214], ["O", "3b", 0, 0, 0.5], ["O", "18f", -0.0002, 0.613, 0.0672]], "relaxed_in": "r²SCAN", "starting_structure": "a calculated one, made by putting other elements into a structure from the Materials Project or the Crystallography Open Database and relaxing it with the learned potential PET-OMat"}, "ground_state": {"method": "r²SCAN", "program": "our DFT code", "energy_above_hull_meV_per_atom": 25, "magnetic_order": "none"}, "notes_on_the_results": {"notes": ["As the Fermi level rises through the gap, the defect's charge goes from 0 to −1. (0/−1) lies 1.57 eV above the valence-band top and 4.11 eV below the conduction-band bottom. No positive state was found to be stable in the gap (but no starting structure put a second hole into the first one's distortion).", "Counting from the valence-band top, the study from r²SCAN's energies, in HSE06's gap of 4.4 eV, has (0/−1) at 1.24 eV. That puts (0/−1) 3.14 eV below HSE06's conduction-band bottom. That study's energy at a charge of 0 isn't plain r²SCAN's, whose self-interaction tends to spread a carrier. The trapped hole's energy is taken from its orbital, as calculated in the same structure without that carrier.", "At a charge of −1, it has 4 O at 2.25 to 2.40 Å, where Sr had 6 O at 2.60 Å (of which 2 O are now 3.29 to 3.41 Å away), and lies 0.7 Å off the site. At a charge of 0, with one unpaired electron and 88% of the atoms' spin on one Sb and three O, it has 3 O at 2.07 to 2.12 Å, where Sr had 6 O at 2.60 Å (of which 3 O are now 3.16 to 3.44 Å away), and lies 1.0 Å off the site.", "With self-interaction taken out, the study in r²SCAN traps a hole 1.24 eV from the valence-band top, at a charge of 0. Methods can differ by half an eV or more on such a carrier, even on one structure."]}, "run_times": {"this_property": ["Our DFT code, r²SCAN DFPT permittivity and Born charges with their ground state (12 atoms, 49 k-points, further k-points of its own for the field's response): 13 s on 4 vCPUs (Intel Xeon 6975P-C).", "Our DFT code, RPA@r²SCAN dielectric matrix at one q-point with its ground state (12 atoms, 4 k-points, 808 empty bands, 150 eV screening cutoff): 11 s on 16 vCPUs (Intel Xeon).", "Our DFT code, DD-RSH-CAM single point (12 atoms, 36 k-points): 20 s on 16 vCPUs (AMD EPYC).", "Our DFT code, r²SCAN single point (12 atoms, 49 k-points): 4 s on 4 vCPUs (AMD EPYC).", "Our DFT code, HSE06 single point (12 atoms, 36 k-points): 21 s on 16 vCPUs (AMD EPYC).", "Our DFT code, r²SCAN single point with band energies (12 atoms, 108 k-points, bands at 4 k-points): 11 s on 4 vCPUs (AMD EPYC).", "Our DFT code, r²SCAN DFPT Γ-point phonons, permittivity and Born charges with their ground state (12 atoms, 49 k-points, further k-points of its own for the field's response): 29 s on 16 vCPUs (AMD EPYC).", "pydefect, finite-size charge corrections, 23 runs: 2 to 3 s each on 4 vCPUs, summing to 47 s.", "Its runs, timed or not, include those on the perfect crystal, and the semilocal search for the defect's structures."]}}